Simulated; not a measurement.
{"formula": "AuZn", "space_group": "Pm-3m", "property": "Bader charges", "method": {"name": "r²SCAN, with Bader's analysis of the density", "program": "our DFT code", "known_error": "In our tests on over 100 crystals, our DFT code's and VASP's mean charges of an element differed by 0.01 e in the median, and by about 0.3 e at most, in perchlorates, where our DFT code's match a calculation with all the electrons."}, "notes": ["A Bader charge is not an oxidation state: in a salt it's usually smaller, and in an alloy it also counts how the atoms share the space.", "Our own script averages the atoms' charges, and gives any maximum of the density on a bond between two like atoms of a non-metal or metalloid to those atoms.", "Electrons between the atoms, as in an electride, count as an atom's unless the density has a maximum there.", "The values leave out spin–orbit coupling.", "The remaining notes are on the crystal's structure and ground state.", "A real form can lie above another if it is made at high pressure or temperature. DFT can also misrank two forms, as r²SCAN puts rutile above anatase, and hcp Co above bcc."], "values": {"mean_charges_e": {"Au": -0.63, "Zn": 0.63}, "mean_basin_volumes_Å3": {"Au": 19.9, "Zn": 11.3}}, "structure": {"cell": {"a": 3.149}, "sites": [["Au", "1a", 0, 0, 0], ["Zn", "1b", 0.5, 0.5, 0.5]], "relaxed_in": "r²SCAN", "starting_structure": "a calculated one from the Open Quantum Materials Database"}, "ground_state": {"method": "r²SCAN", "program": "our DFT code", "energy_above_hull_meV_per_atom": 11, "magnetic_order": "none"}, "notes_on_the_results": {"notes": ["The remaining notes are on the crystal's structure and ground state.", "The crystal's relaxation began in space group Cmmm with 2 atoms in the primitive cell, and ended within 0.03 Å of the higher symmetry of space group Pm-3m.", "The crystal lies 11 meV per atom above another structure of this formula, one built by analogy with a form of AuBe, in space group P2_13."]}, "run_times": {"this_property": ["Our DFT code, r²SCAN single point with Bader charges (2 atoms, 6,656 k-points): 12 s on 4 vCPUs (Intel Xeon)."]}}